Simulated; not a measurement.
{"formula": "TiTa2Ir", "space_group": "Ama2", "property": "plasma frequency and Fermi velocity", "method": {"name": "r²SCAN", "program": "The DFT code and BoltzTraP2 26.3.1", "known_error": "In our tests on 28 metals, its plasma frequencies missed the measured ones by 13% in the median and were mostly too high, most of all in the magnets Fe and FeSn, at 1.7 and 2.6 times the measured."}, "notes": ["BoltzTraP2 interpolated the bands from 250 irreducible k-points. The sums over the Fermi surface are at 300 K, without spin–orbit coupling. The plasma frequency is Drude's, unscreened. All electrons are taken to have one mean free path λ, which isn't calculated. Correlations that make electrons heavier are left out."], "structure": {"cell": {"a": 5.122, "b": 7.175, "c": 7.166}, "sites": [["Ti", "4b", 0.25, 0.1236, 0], ["Ta", "4a", 0, 0, 0.3701], ["Ta", "4b", 0.25, 0.3735, 0.2499], ["Ir", "4b", 0.25, 0.248, 0.624]], "relaxed_in": "r²SCAN", "starting_structure": "a calculated one from the Open Quantum Materials Database"}, "values": {"plasma_frequency_eV": 3.99, "rms_fermi_velocity_1e5_m_per_s": 4.02, "resistivity_times_mean_free_path_1e-16_ohm_m2": 13.1, "lowest_plasma_frequency_eV": 3.75, "highest_plasma_frequency_eV": 4.17, "resistivity_times_mean_free_path_along_best_axis_1e-16_ohm_m2": 12.1, "resistivity_times_mean_free_path_along_worst_axis_1e-16_ohm_m2": 14.9}, "ground_state": {"method": "r²SCAN", "program": "dft", "energy_above_hull_meV_per_atom": 0, "magnetic_order": "none"}, "notes_on_the_results": {"notes": ["The plasma frequency is 4.17 eV along b, 4.05 along c and 3.75 along a, with a root mean square of 3.99. On their own k-mesh, these sums have 0.62 states per eV and atom at the Fermi level.", "The resistivity times λ is 12.1 × 10⁻¹⁶ Ω m² along b, 12.7 along c and 14.9 along a, with a harmonic mean of 13.1."]}, "run_times": {"this_property": ["r²SCAN single point with band energies (8 atoms, 320 k-points, bands at 111 k-points): 34 s on 4 vCPUs (AMD EPYC).", "r²SCAN single point with band energies, 2 runs (8 atoms, 320 k-points): 15 s (bands at 250 k-points) and 19 s (bands at 320 k-points) on 16 vCPUs (AMD EPYC).", "BoltzTraP2, band interpolation and Boltzmann transport, 2 runs (8 atoms, 6 bands): 5 s (111 irreducible k-points) and 5 s (250 irreducible k-points) on 4 vCPUs (AMD EPYC).", "Together these used 12 vCPU-minutes."]}}